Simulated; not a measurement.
{"formula": "Sr3B2S6", "space_group": "C2/c", "property": "point defect", "of": {"defect": "Cl on S's site", "site": ["S", "8f", 0.2218, 0.3069, 0.7801]}, "method": {"name": "HSE06 supercell at one k-point, with the atoms held where r²SCAN left them after a search in PBEsol, and corrected for its size", "program": "VASP 6.6.1, with our DFT code for the band gap and the permittivities, and pydefect 0.10.1 for the correction"}, "notes": ["Only the nearest neighbours are listed, so longer bonds may be left out.", "The remaining notes are on the crystal's structure and ground state.", "The gap in r²SCAN is typically 20 to 30% too narrow, by our tests."], "caution": "Some of these results are doubtful; see the notes after them.", "structure": {"cell": {"a": 10.241, "b": 6.646, "c": 15.512, "beta": 102.3}, "sites": [["Sr", "4e", 0, 0.0192, 0.25], ["Sr", "8f", 0.1628, 0.4862, 0.5868], ["B", "8f", 0.1386, 0.3967, 0.8649], ["S", "8f", 0.0744, 0.2027, 0.9294], ["S", "8f", 0.111, 0.3416, 0.3923], ["S", "8f", 0.2218, 0.3069, 0.7801]], "relaxed_in": "r²SCAN", "starting_structure": "a measured one from the Crystallography Open Database"}, "values": {"host_band_gap_eV": 3.3, "stable_charges": [1, -1], "transition_levels": [{"charges": "+1/-1", "above_valence_band_eV": 2.5, "below_conduction_band_eV": 0.8}]}, "ground_state": {"method": "r²SCAN", "program": "our DFT code", "energy_above_hull_meV_per_atom": 0, "magnetic_order": "none"}, "notes_on_the_results": {"notes": ["Charges from +1 to −1 were calculated, in a supercell of 66 atoms whose images lie 10.2 Å apart. There, at one mean-value k-point, away from Γ, VASP relaxed 13 defect structures with PBEsol, and then, with r²SCAN, the best at each charge that the defect held. A relaxation stops, often at its first step in the second functional, once it is predicted to gain under 4 meV more in the first or 8 meV in the second, and that gain is counted. One that runs out of steps may have up to 50 meV left. The size correction (after Kumagai and Oba) uses a static permittivity of 8.8 to 9.2 by axis. Of three sites it is on the one that is lowest at a charge of +1, by 0.06 and 0.14 eV in PBEsol. Its other charges were started only there, and on another site its levels may differ.", "VASP then ran HSE06 on four of the defect's structures and on the perfect cell, with the atoms held. Those are the states that were stable in r²SCAN or might become so, and the hybrid hasn't tested any other charge. The valence-band top is the perfect cell's highest level, moved by r²SCAN's step from its k-point to the true top, and the gap of 3.3 eV is HSE06's by our DFT code.", "As the Fermi level rises through the gap, the defect's charge goes from +1 to −1. (+1/−1) lies 2.50 eV above the valence-band top and 0.80 eV below the conduction-band bottom. It takes more than one electron at once (negative U), and there the charge 0 lies 0.15 eV higher.", "Counting from the valence-band top, the study from r²SCAN's energies, in the same gap, has (+1/0) at 2.20 eV; (0/−1) unsettled at 2.82 eV. That study's energy at a charge of 0 isn't plain r²SCAN's, whose self-interaction tends to spread a carrier. The trapped electron's energy is taken from its orbital, as calculated in the same structure without that carrier.", "At a charge of +1, it has 1 B at 1.87 Å, where S had 1 B at 1.81 Å. At a charge of −1, it has 1 B at 2.13 Å and 3 Sr at 3.00 to 3.03 Å, where S had 1 B at 1.81 Å and 3 Sr at 3.03 to 3.20 Å, and lies 0.4 Å off the site, and 2 B atoms have moved 1.1 Å off their sites.", "With self-interaction taken out, the study in r²SCAN traps an electron 1.10 eV from the conduction-band bottom, at a charge of 0. Methods can differ by half an eV or more on such a carrier, even on one structure.", "HSE06 often makes so wide a gap too narrow, by a few tenths of an eV or, in the widest, by over 2 eV, so levels may lie further from one edge or both than is given, and one just inside the true gap may be missed."], "on_the_method": {"known_error": "Twenty donors' levels were 0.13 eV from measured ones on average, but the eight deeper than 0.1 eV were 0.3 off and the worst 1.2."}}, "run_times": {"this_property": ["Our DFT code, r²SCAN single point (22 atoms, 24 k-points): 12 s on 4 vCPUs (AMD EPYC).", "Our DFT code, HSE06 single point with band energies (22 atoms, 30 k-points, bands at 4 k-points): 2.3 min on 32 vCPUs (AMD EPYC).", "Our DFT code, r²SCAN single point with band energies (22 atoms, 36 k-points, bands at 4 k-points): 18 s on 4 vCPUs (AMD EPYC).", "Our DFT code, r²SCAN DFPT Γ-point phonons, permittivity and Born charges with their ground state (22 atoms, 32 k-points, further k-points of its own for the field's response): 81 s on 16 vCPUs (AMD EPYC).", "pydefect, finite-size charge corrections, 18 runs: 2 to 3 s each on 4 vCPUs (AMD EPYC), summing to 44 s.", "Its runs, timed or not, include those on the perfect crystal, and the semilocal search for the defect's structures."]}}